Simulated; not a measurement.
{"formula": "CuCrZrS4", "space_group": "P2", "property": "band gap", "method": {"name": "HSE06, without phonons or spin–orbit coupling", "program": "dft", "known_error": "In our tests on 44 magnetic insulators of 3d metals, HSE06 missed the measured gap, mostly an edge of absorption, by 0.7 eV on average, and was usually too wide."}, "notes": ["Whether the gap is direct is judged in the zone of the magnetic cell, which is twice as large as the crystal's primitive cell and folds its bands.", "HSE06 can open a false gap in a magnetic chalcogenide, pnictide or intermetallic compound of V, Cr, Fe, Co or Ni that is really a metal, or make a real gap far too wide: in one of our tests three times the measured one.", "The remaining notes are on the crystal's structure and ground state.", "r²SCAN can choose the wrong magnetic order, or give one to a crystal that really has none."], "caution": "The crystal's structure or ground state is in some doubt; see the notes after the results.", "structure": {"cell": {"a": 5.971, "b": 7.225, "c": 6.11, "beta": 97.44}, "sites": [["Cu", "1a", 0, 0, 0], ["Cu", "1a", 0, 0.4538, 0], ["Cr", "1c", 0.5, 1.0709, 0], ["Cr", "1d", 0.5, 0.326, 0.5], ["Zr", "1c", 0.5, 0.557, 0], ["Zr", "1d", 0.5, 0.8336, 0.5], ["S", "2e", 0.2554, 0.83, 0.8149], ["S", "2e", 0.2544, 0.5629, 0.3113], ["S", "2e", 0.2624, 0.3065, 0.7976], ["S", "2e", 0.2696, 0.0846, 0.2959]], "relaxed_in": "r²SCAN", "starting_structure": "a calculated one from the Materials Project"}, "values": {"band_gap_eV": 1.44, "gap_type": "indirect", "least_direct_gap_eV": 1.64}, "ground_state": {"method": "r²SCAN", "program": "dft", "energy_above_hull_meV_per_atom": 76, "band_gap_eV": 0.79, "magnetic_order": "antiferromagnetic"}, "notes_on_the_results": {"notes": ["The remaining notes are on the crystal's structure and ground state.", "The crystal's relaxation moved far from the starting structure.", "The crystal lies 76 meV per atom above another structure of this formula, one from the Materials Project in space group Imma."]}, "run_times": {"this_property": ["HSE06 single point with band energies (28 atoms, 16 k-points, bands at 10 k-points, spin-polarised): 1.9 min on 32 vCPUs (Intel Xeon)."]}}